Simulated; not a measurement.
{"formula": "CaMg2N2", "space_group": "P-3m1", "property": "Seebeck coefficient against doping and temperature", "of": {"carriers": "holes"}, "method": {"name": "Boltzmann equation at a constant relaxation time, on r²SCAN's bands with spin–orbit coupling", "program": "The DFT code and BoltzTraP2 26.3.1"}, "notes": ["BoltzTraP2 interpolated the bands from 185 k-points that symmetry leaves distinct, and misses further points near the edges by about 2 meV.", "Each mass is that of one parabolic band with as many holes and the same conductivity or Seebeck coefficient.", "The values without an axis are for grains of all orientations side by side.", "While one sign of carrier conducts, the coefficient depends on how the relaxation time changes with energy, and not on its length. The second set of values has scattering in proportion to the density of states, which in doped crystals missed measurements by more, nearly always falling short, and sometimes had the wrong sign.", "Doping only moves the Fermi level in the static crystal's bands, which is crude at 10²¹ per cm³. Phonon drag and polarons are left out, and whether the crystal can be so doped or so heated isn't calculated.", "The remaining notes are on the crystal's structure and ground state.", "The gap in r²SCAN is typically 20 to 30% too narrow, by our tests."], "caution": "Some of these results are doubtful; see the notes after them.", "values": {"net_doping_per_cm3": [1e+18, 1e+19, 1e+20, 1e+21], "seebeck_coefficient_microvolt_per_K": {"300 K": [594, 400, 231, 109], "600 K": [744, 546, 353, 179], "900 K": [812, 613, 416, 229]}, "seebeck_coefficient_with_scattering_by_density_of_states_microvolt_per_K": {"300 K": [468, 273, 108, 59], "600 K": [620, 422, 236, 106], "900 K": [706, 508, 315, 149]}, "seebeck_coefficient_by_axis_microvolt_per_K": {"a": {"300 K": [651, 456, 276, 120], "600 K": [772, 574, 378, 191], "900 K": [828, 629, 432, 239]}, "c": {"300 K": [556, 361, 192, 91], "600 K": [707, 509, 318, 158], "900 K": [784, 586, 390, 210]}}, "conductivity_over_relaxation_time_1e18_per_ohm_m_s": {"300 K": [0.022, 0.22, 2.0, 18], "600 K": [0.018, 0.18, 1.8, 17], "900 K": [0.017, 0.17, 1.7, 16]}, "conductivity_over_relaxation_time_by_axis_1e18_per_ohm_m_s": {"a": {"300 K": [0.013, 0.13, 1.4, 17], "600 K": [0.016, 0.16, 1.6, 17], "900 K": [0.016, 0.16, 1.6, 16]}, "c": {"300 K": [0.04, 0.39, 3.2, 20], "600 K": [0.024, 0.23, 2.2, 18], "900 K": [0.019, 0.18, 1.8, 16]}}, "fermi_level_below_the_valence_band_top_eV": {"300 K": [-0.1, -0.04, 0.02, 0.13], "600 K": [-0.29, -0.17, -0.05, 0.1], "900 K": [-0.5, -0.32, -0.14, 0.06]}, "conductivity_mass_in_electron_masses": {"300 K": [1.3, 1.3, 1.4, 1.6], "600 K": [1.5, 1.5, 1.6, 1.6], "900 K": [1.7, 1.7, 1.7, 1.7]}, "seebeck_mass_in_electron_masses": {"300 K": [2.2, 2.2, 2.7, 4.0], "600 K": [3.5, 3.5, 3.6, 4.0], "900 K": [3.9, 3.9, 3.9, 4.1]}, "highest_power_factor_over_relaxation_time_1e10_W_per_m_K2_s": {"300 K": 21, "600 K": 55, "900 K": 85}, "doping_at_that_power_factor_per_cm3": {"300 K": 1e+21, "600 K": 1e+21, "900 K": 1e+21}, "seebeck_coefficient_at_that_power_factor_microvolt_per_K": {"300 K": 109, "600 K": 179, "900 K": 229}, "gap_of_these_bands_eV": 2.77}, "structure": {"cell": {"a": 3.53, "c": 6.056}, "sites": [["Ca", "1a", 0, 0, 0], ["Mg", "2d", "1/3", "2/3", 0.3598], ["N", "2d", "1/3", "2/3", 0.7331]], "relaxed_in": "r²SCAN", "starting_structure": "a calculated one from the Materials Project"}, "ground_state": {"method": "r²SCAN", "program": "dft", "energy_above_hull_meV_per_atom": 0, "magnetic_order": "none"}, "notes_on_the_results": {"notes": ["The bands have a gap of 2.77 eV, against a gap of 2.77 eV without spin–orbit coupling.", "Within 0.3 eV of their top, the valence bands have maxima at Γ (one valley) and at Γ (one valley, shared by 2 bands, 0.06 eV lower).", "The highest power factor is sought among the dopings of 10¹⁷ to 10²¹ per cm³ that give the coefficient the carriers' own sign, and leave the Fermi level within 0.5 eV of the gap. At 300, 600 and 900 K it is still rising at one of those limits."], "on_the_method": {"known_error": "In our only tests with gaps over 1 eV in r²SCAN, on three oxides and TiCoSb, whose gaps reach 2.2 eV, it fell short of all 14 measured coefficients, typically by a third."}}, "run_times": {"this_property": ["r²SCAN+SOC single point with band energies, 2 runs (5 atoms, 196 k-points): 8 s (bands at 15 k-points) and 11 s (bands at 76 k-points) on 4 vCPUs (AMD EPYC).", "r²SCAN+SOC single point with band energies (5 atoms, 196 k-points, bands at 130 k-points): 8 s on 16 vCPUs (AMD EPYC).", "BoltzTraP2, band interpolation and Boltzmann transport (5 atoms, 6 bands, 185 irreducible k-points): 7 s on 4 vCPUs (AMD EPYC).", "BoltzTraP2, band interpolation and search for valleys (5 atoms, 6 bands, 185 irreducible k-points): 4 s on 4 vCPUs (AMD EPYC).", "Together these used 4.1 vCPU-minutes."]}}